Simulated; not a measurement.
{"formula": "K4SrNp3O12", "space_group": "Im-3m", "property": "orbital make-up of the electronic states", "method": {"name": "r²SCAN+U (U = 1 eV on Np), with Löwdin's projections of the states", "program": "dft", "known_error": "We haven't tested it with a U on an f shell, and without a U another choice of orbitals often changes a share by 10 to 60% of itself, and typically moves a centre by 0.1 eV, or by 0.3 for an early metal's d and 0.7 for a metal's p."}, "notes": ["The DFT code projects the states on free atoms' orbitals, made orthogonal by Löwdin's method, and our own script averages over energy, so counts and shares are approximate.", "A shell's centre is the mean energy of the middle 80% of its filled states, over all its element's atoms, and its marks are the means around their 10% and 90% points. Its count includes its share of the bonds, so a formally empty shell has one too.", "What a shell has below the lowest energy that is counted, as in the 2s bands of N, O and F, is left out, so its count can be short.", "Energies are from the valence-band top, and states are counted down to −12 eV, or −17 for K 3p. A shell may have gaps between its marks, so its centre is a mean and needn't be a level. Weight in a distant band can pull a mark far out, and the centre too.", "The U lowers the filled states of the shell that it acts on and raises the empty ones, so these figures depend on its size.", "In reality the 5f states of Np are much changed by spin–orbit coupling and by correlation, which are left out, so their figures are only a rough guide.", "The shares of the highest filled and the lowest empty state are means over any states that are degenerate with them. Those within 0.3 eV can differ, since a flatter band nearby can outweigh that state.", "The rest of the states lies in shells that aren't named, such as most elements' outer s, or in no orbital, as between the atoms. Most metals' empty p shells aren't projected on, so their neighbours' counts and shares take in part of that weight.", "The empty d shell of Sr is projected on for the shares, and not for the counts.", "The d shells of Sr and Np are wide enough to take in part of the neighbours' states, so their weight in the filled states can be too high.", "The remaining notes are on the crystal's structure and ground state.", "The ground state's moments on neptunium are the spins alone, without the orbital moments that spin–orbit coupling brings. The real moments on neptunium, and their order, may be quite different, or they may vanish.", "With spin–orbit coupling a gap in r²SCAN+U is usually too narrow, so it needn't be nearer the real one than the gap without.", "r²SCAN+U can choose the wrong magnetic order, or give one to a crystal that really has none."], "caution": "The crystal's structure or ground state is in some doubt; see the notes after the results.", "structure": {"cell": {"a": 8.639}, "sites": [["K", "8c", 0.25, 0.25, 0.25], ["Sr", "2a", 0, 0, 0], ["Np", "6b", 0, 0.5, 0.5], ["O", "12d", 0.25, 0, 0.5], ["O", "12e", 0.2794, 0, 0]], "relaxed_in": "r²SCAN+U (U = 1 eV on Np)", "starting_structure": "a calculated one from the Alexandria database"}, "values": {"filled_shells": {"K 3p": {"electrons_per_atom": 6.0, "centre_eV": -11.96, "lower_mark_eV": -12.0, "upper_mark_eV": -11.9}, "Np 6d": {"electrons_per_atom": 1.7, "centre_eV": -3.01, "lower_mark_eV": -3.7, "upper_mark_eV": -1.8}, "Np 5f": {"electrons_per_atom": 3.6, "centre_eV": -1.29, "lower_mark_eV": -2.6, "upper_mark_eV": -0.1}, "O 2p": {"electrons_per_atom": 4.7, "centre_eV": -1.96, "lower_mark_eV": -3.4, "upper_mark_eV": -0.4}}, "shares_within_0.3_eV_of_the_valence_band_top_percent": {"O 2p": 54, "Np 5f": 42, "the rest": 4}, "shares_within_0.3_eV_of_the_conduction_band_bottom_percent": {"Np 5f": 91, "O 2p": 6, "Np 6d": 1, "the rest": 2}, "shares_of_the_highest_filled_state_percent": {"O 2p": 82, "Np 5f": 11, "Np 6d": 1, "the rest": 7}, "shares_of_the_lowest_empty_state_percent": {"Np 5f": 96, "O 2p": 2, "the rest": 2}}, "ground_state": {"method": "r²SCAN+U", "program": "dft", "energy_above_hull_meV_per_atom": 0, "magnetic_order": "antiferromagnetic"}, "notes_on_the_results": {"notes": ["The highest energy at which K 3p holds most of the states is −11.86 eV, and the next band begins 7.75 eV above that.", "The remaining notes are on the crystal's structure and ground state.", "The electrons with a U may settle in several states, and this is the lowest that a search found in this cell.", "The ground state's band edges weren't searched for again with spin–orbit coupling, so its gap with that may be too wide."]}, "run_times": {"this_property": ["r²SCAN+U single point with density of states, 2 runs (40 atoms, 3×3×3 k-mesh, 7×7×7 k-mesh for the density of states, spin-polarised): 31 to 32 s each on 16 vCPUs (AMD EPYC).", "Of these, the runs added for the analysis of the shells (methods run: r²SCAN+U) used 8.3 vCPU-minutes.", "Of these, the runs added for the analysis of the band edges (methods run: r²SCAN+U) used 8.5 vCPU-minutes.", "A calculation may also rest on runs that weren't added for it."]}}